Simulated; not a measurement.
{"formula": "LaCuSi3", "space_group": "I4mm", "property": "Bader charges", "method": {"name": "r²SCAN, with Bader's analysis of the density", "program": "our DFT code", "known_error": "In our tests on over 100 crystals, our DFT code's and VASP's mean charges of an element differed by 0.01 e in the median, and by about 0.3 e at most, in perchlorates, where our DFT code's match a calculation with all the electrons."}, "notes": ["Sites are numbered by element in the order of the structure's list, and are given only where an element's atoms differ by 0.05 e or more.", "A Bader charge is not an oxidation state: in a salt it's usually smaller, and in an alloy it also counts how the atoms share the space.", "Our own script averages the atoms' charges, and gives any maximum of the density on a bond between two like atoms of a non-metal or metalloid to those atoms.", "Electrons between the atoms, as in an electride, count as an atom's unless the density has a maximum there."], "structure": {"cell": {"a": 4.37, "c": 9.307}, "sites": [["La", "2a", 0, 0, 0], ["Cu", "2a", 0, 0, 0.3615], ["Si", "2a", 0, 0, 0.6202], ["Si", "4b", 0, 0.5, 0.2478]], "relaxed_in": "r²SCAN", "starting_structure": "a calculated one from the Alexandria database"}, "values": {"mean_charges_e": {"La": 1.52, "Cu": -0.44, "Si": -0.36}, "charges_of_unlike_sites_e": {"Si1": -0.41, "Si2": -0.34}, "mean_basin_volumes_Å3": {"La": 20.7, "Cu": 14.9, "Si": 17.7}}, "ground_state": {"method": "r²SCAN", "program": "our DFT code", "energy_above_hull_meV_per_atom": 112, "magnetic_order": "none"}, "run_times": {"this_property": ["Our DFT code, r²SCAN single point with Bader charges (5 atoms, 972 k-points): 26 s on 4 vCPUs (Intel Xeon)."]}}